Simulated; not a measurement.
{"formula": "ScPt5", "space_group": "Cmmm", "property": "optical response and colour of a metal", "method": {"name": "r²SCAN", "program": "dft", "known_error": "In our tests on 21 metals, its reflectance near 633 nm missed the measured one by 4 percentage points in the median, but by 19 to 28 in copper, TiN and AuAl₂, and in an earlier test by 38 in VN."}, "notes": ["The spectrum is that of independent particles, without local fields or spin–orbit coupling. The free electrons' damping isn't calculated, but taken as 0.1 eV. The transitions between bands are smeared by 0.1 eV, and their lifetimes, which would smooth peaks and dips, are left out.", "A reflectance is a flat surface's at normal incidence, and the colour is that of its mirror reflection in daylight. They and ε are means over polarisations. The film is free-standing and has that mean ε, and the sunlight is AM1.5G. The sphere is far smaller than the wavelength, and a value for a range is a mean over photon energy.", "The lowest plasmon is taken as the first energy at which ε₁ rises through zero with an ε₂ under 2, or under 5 if that zero is sharp."], "structure": {"cell": {"a": 3.938, "b": 12.015, "c": 3.966}, "sites": [["Sc", "2a", 0, 0, 0], ["Pt", "2c", 0.5, 0, 0.5], ["Pt", "4i", 0, 0.3387, 0], ["Pt", "4j", 0, 0.1687, 0.5]], "relaxed_in": "r²SCAN", "starting_structure": "a calculated one from the Alexandria database"}, "values": {"unscreened_plasma_energy_of_free_electrons_eV": 4.78, "least_unscreened_plasma_energy_over_polarisations_eV": 3.99, "polarisation_of_plasmon_and_onset": "along c", "lowest_plasmon_eV": null, "interband_onset_eV": null, "reflectance_percent": {"450 nm": 59, "550 nm": 59, "633 nm": 60, "650 nm": 60}, "permittivity_at_633_nm": {"ε1": -1.9, "ε2": 26}, "interband_ε2": {"0.5 eV": 102, "0.75 eV": 60, "1 eV": 50, "1.25 eV": 35, "1.5 eV": 27, "2 eV": 25, "3 eV": 16, "5 eV": 8.9}, "plasmonic_quality_−ε1/ε2_at_633_nm": 0.08, "colour_CIELAB": {"L*": 81, "a*": 0, "b*": 0, "C*": 0}, "sunlight_absorbed_by_an_opaque_piece_percent": 35, "daylight_through_a_10_nm_film_percent": 17, "width_of_hyperbolic_range_eV": 0.0, "absorption_of_a_small_sphere_in_water_um2_per_um3": {"400 to 700 nm": 12, "700 to 1350 nm": 4.1}, "mean_interband_ε2_from_800_to_2500_nm": 50}, "ground_state": {"method": "r²SCAN", "program": "dft", "energy_above_hull_meV_per_atom": 6, "magnetic_order": "none"}, "notes_on_the_results": {"notes": ["The free electrons' plasma energy is 4.78 eV (5.1 along a, 4.0 along b and 5.2 along c). The plasmon is given for light polarised along c, where the crystal conducts best. That polarisation's ε₁ first rises through zero at 11.83 eV, but with an ε₂ of 2.3 that is too damped to count as a plasmon. With such a loss a zero counts only if its width is under a fifth of its energy, and this one's width is 3.96 eV. That polarisation has no plasmon up to 24 eV.", "For light polarised along c, the ε₂ of the transitions between bands is already over 1 at 0.3 eV, the lowest energy that is looked at, so no onset is given.", "At 633 nm, by axis, ε is −4.4 + 24i along a, 5.6 + 29i along b and −7.0 + 24i along c. Depending on the polarisation, it reflects 60% along a, 57% along b and 62% along c, a contrast of 5 points.", "The absorption of a small sphere of it in water has no strong, clear peak between 0.5 and 5 eV, but rises to 60 μm² per μm³ by 5 eV. The sphere's plasmon needs ε₁ near −3.5 and a small ε₂.", "From 1.53 eV to 2.34 eV, ε₁ is negative for one polarisation and positive for another, and that is the widest of several such stretches. But to count as hyperbolic it has to be larger in size than ε₂ in both, and no such range is 0.05 eV wide. Within that stretch it comes nearest at 1.88 eV, where ε is −4.8 + 24i along a, 5.9 + 28i along b and −8.0 + 26i along c."]}, "run_times": {"this_property": ["r²SCAN single point with independent-particle optics (6 atoms, 648 k-points, 59 empty bands, k·p interpolation between the k-points): 32 min on 4 vCPUs (AMD EPYC)."]}}